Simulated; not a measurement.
{"formula": "CaPdAuBi", "space_group": "F-43m", "property": "relaxed structure and formation energy", "method": {"name": "r²SCAN", "program": "dft", "known_error": "On compounds other than oxides and halides in our tests, it missed measured formation enthalpies by 0.06 eV per atom and volumes by 1.6% on average. Its competing phases and elements may have used any of our builds. Put on one zero, their energies agreed within 0.13 meV per atom in nine of ten, but about one magnetic run in fifty ended in another state."}, "notes": ["A learned potential took the relaxation's first steps, and DFT finished it. No distortion of lower symmetry was looked for, except any that an order of spins or orbitals brings, so the crystal may be unstable against one.", "The values with spin–orbit coupling rest on a further run, with no atom moved. All the others leave it out. In our tests on four compounds of Pb, formation energies lay 0.12 eV per atom below measured enthalpies on average without the coupling, and 0.03 below with it.", "The hull is built from a list of measured and predicted phases of these elements, in the same method. Most of those were relaxed by a learned potential and then loosely by DFT, which in a few left the potential's cell as it was.", "In our tests the cohesive energies of 22 transition metals missed by 0.4 eV per atom on average, and a compound carries its elements' errors in proportion.", "Without spin–orbit coupling, which lowers free atoms of Tl, Pb, Bi and Po, the cohesive energy is too high.", "The states at the Fermi level are averaged over about 0.1 eV.", "Our list of phases has no other structure of this formula, so none was compared."], "caution": "Some of these results are doubtful; see the notes after them.", "values": {"formation_energy_eV_per_atom": -0.549, "energy_above_hull_meV_per_atom": 132, "cohesive_energy_eV_per_atom": 3.52, "band_gap_eV": 0.0, "states_at_fermi_level_per_eV_per_atom": 0.32, "unenhanced_sommerfeld_coefficient_mJ_per_K2_per_mol_of_atoms": 0.75, "density_g_per_cm3": 10.57, "volume_Å3_per_atom": 21.7, "magnetic_order": "none", "formation_energy_with_spin_orbit_eV_per_atom": -0.514, "band_gap_with_spin_orbit_eV": 0.0, "states_at_fermi_level_with_spin_orbit_per_eV_per_atom": 0.26, "dimensions_of_bonding": 3, "is_polar": false, "nearest_neighbours_Å": {"Ca–Au": 3.04, "Ca–Pd": 3.04, "Pd–Bi": 3.04}, "neighbours": {"Ca": "4 Pd at 3.04 Å, 4 Au at 3.04 Å and 6 Bi at 3.51 Å", "Pd": "4 Ca at 3.04 Å, 4 Bi at 3.04 Å and 6 Au at 3.51 Å", "Au": "4 Ca at 3.04 Å, 4 Bi at 3.04 Å and 6 Pd at 3.51 Å", "Bi": "4 Pd at 3.04 Å, 4 Au at 3.04 Å and 6 Ca at 3.51 Å"}, "lowest_mixture_of_other_formulas": [{"formula": "CaAuBi", "space_group": "F-43m", "share_of_atoms": 0.321, "formation_energy_eV_per_atom": -0.813, "structure_is_from": "the Materials Project"}, {"formula": "Ca2Pd3Au4", "space_group": "Fmmm", "share_of_atoms": 0.321, "formation_energy_eV_per_atom": -0.624, "structure_is_from": "Alexandria"}, {"formula": "CaPdBi", "space_group": "Pnma", "share_of_atoms": 0.214, "formation_energy_eV_per_atom": -0.82, "structure_is_from": "the Materials Project"}, {"formula": "PdBi", "space_group": "P6_3/mmc", "share_of_atoms": 0.143, "formation_energy_eV_per_atom": -0.298, "structure_is_from": "the Materials Project"}], "energy_above_that_mixture_meV_per_atom": 132}, "structure": {"cell": {"a": 7.029}, "sites": [["Ca", "4a", 0, 0, 0], ["Pd", "4c", 0.25, 0.25, 0.25], ["Au", "4d", 0.75, 0.75, 0.75], ["Bi", "4b", 0.5, 0.5, 0.5]], "relaxed_in": "r²SCAN", "before_relaxation": {"source": "a calculated one from the Open Quantum Materials Database", "space_group": "F-43m", "cell": {"a": 7.085}, "sites": [["Ca", "4a", 0, 0, 0], ["Pd", "4c", 0.25, 0.25, 0.25], ["Au", "4d", 0.75, 0.75, 0.75], ["Bi", "4b", 0.5, 0.5, 0.5]]}}, "notes_on_the_results": {"notes": ["In a separate calculation of its elastic constants at 0 K, a strain lowered the structure's energy, so it came out mechanically unstable. These values are for it undistorted.", "The formation energy is relative to fcc Ca, fcc Pd (ferromagnetic in r²SCAN, unlike the real metal; the moments lower that metal by about 10 meV per Pd atom), fcc Au and rhombohedral Bi.", "No lower state came from starting with parallel spins."]}, "run_times": {"relaxation_and_ground_state": ["The learned potential PET-MAD, first guess at the structure, which DFT may not use (4 atoms): 12 s on 4 vCPUs (Intel Xeon).", "r²SCAN single point, 4 runs (4 atoms): from 6 s (5×5×5 k-mesh, spin-polarised) to 8 s (7×7×7 k-mesh, spin-polarised, light settings) on 4 vCPUs (AMD EPYC), summing to 26 s.", "r²SCAN relaxation, 2 runs (4 atoms): 8 s (432 k-points, 3 steps) and 27 s (14×14×14 k-mesh, 4 steps) on 4 vCPUs (AMD EPYC).", "r²SCAN single point with band energies (4 atoms, 8×8×8 k-mesh, bands at 96 k-points): 14 s on 4 vCPUs (AMD EPYC).", "r²SCAN single point with density of states (4 atoms, 12×12×12 k-mesh): 17 s on 4 vCPUs (AMD EPYC).", "r²SCAN+SOC single point with density of states (4 atoms, 12×12×12 k-mesh): 16 s on 16 vCPUs (AMD EPYC).", "Together these used 11 vCPU-minutes."]}}